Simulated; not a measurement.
{"formula": "MgBeH4", "space_group": "I4_1/amd", "property": "relaxed structure and formation energy", "method": {"name": "r²SCAN", "program": "dft", "known_error": "On compounds other than oxides and halides in our tests, it missed measured formation enthalpies by 0.06 eV per atom and volumes by 1.6% on average. Its competing phases and elements may have used any of our builds. Put on one zero, their energies agreed within 0.13 meV per atom in nine of ten, but about one magnetic run in fifty ended in another state."}, "notes": ["A learned potential took the relaxation's first steps, and DFT finished it. No distortion of lower symmetry was looked for, except any that an order of spins or orbitals brings, so the crystal may be unstable against one.", "The hull is built from a list of measured and predicted phases of these elements, in the same method. Most of those were relaxed by a learned potential and then loosely by DFT, which in a few left the potential's cell as it was.", "The formation energy leaves out zero-point energy, which matters with so much hydrogen.", "The formation energy is relative to hcp Mg, hcp Be and H₂ molecules.", "The gap in r²SCAN is typically 20 to 30% too narrow, by our tests."], "values": {"formation_energy_eV_per_atom": -0.171, "energy_above_hull_meV_per_atom": 7, "cohesive_energy_eV_per_atom": 2.65, "band_gap_eV": 4.58, "gap_is_direct": false, "least_direct_gap_eV": 5.23, "density_g_per_cm3": 1.26, "volume_Å3_per_atom": 8.2, "magnetic_order": "none", "dimensions_of_bonding": 3, "is_polar": false, "nearest_neighbours_Å": {"Be–H": 1.43, "Mg–H": 1.99}, "neighbours": {"Mg": "8 H (4 at 1.99 and 4 at 2.05 Å) [distorted MgH₈ triangular dodecahedron]", "Be": "4 H at 1.43 Å [BeH₄ tetrahedron, angles 102 to 114°]", "H": "1 Be at 1.43 Å and 2 Mg at 1.99 and 2.05 Å"}, "shortest_distances_of_other_pairs_Å": {"Mg–Be": 2.64, "Mg–Mg": 3.33, "Be–Be": 3.33}, "lowest_mixture_of_other_formulas": [{"formula": "BeH2", "space_group": "Ibam", "share_of_atoms": 0.5, "formation_energy_eV_per_atom": -0.09, "structure_is_from": "the Materials Project"}, {"formula": "MgH2", "space_group": "P4_2/mnm", "share_of_atoms": 0.5, "formation_energy_eV_per_atom": -0.265, "structure_is_from": "the Materials Project"}], "energy_above_that_mixture_meV_per_atom": 6}, "structure": {"origin_choice": 2, "cell": {"a": 6.111, "c": 5.27}, "sites": [["Mg", "4a", 0, 0.75, 0.125], ["Be", "4b", 0, 0.25, 0.375], ["H", "16h", 0, 0.0688, 0.2033]], "relaxed_in": "r²SCAN", "before_relaxation": {"source": "a calculated one from the Alexandria database", "space_group": "I4_1/amd", "origin_choice": 2, "cell": {"a": 6.115, "c": 5.263}, "sites": [["Mg", "4a", 0, 0.75, 0.125], ["Be", "4b", 0, 0.25, 0.375], ["H", "16h", 0, 0.0677, 0.2042]]}}, "notes_on_the_results": {"notes": ["Through its 8 H, Mg shares edges with 4 Mg and 2 Be, and corners with 4 Be. Through its 4 H, Be shares edges with 2 Mg, and corners with 4 Mg.", "The crystal lies 7 meV per atom above another structure of this formula, one from our own calculations in space group Pnma. That structure has a formation energy of −0.179 eV per atom and 9.0 Å³ per atom, and is listed with 24 atoms in its primitive cell. On its own mesh of k-points, that structure's gap is 4.8 eV in r²SCAN.", "The relaxed crystal is itself among the listed phases, one from Alexandria.", "No moments survive from a start with parallel spins.", "The band gap is indirect, from the zone-boundary point k = (1, 0, 0) to a point near k = (0.21, 0.21, 0). The least direct gap lies at a point near k = (0.22, 0.22, 0). Here k is in the reciprocal axes of the conventional cell."]}, "run_times": {"relaxation_and_ground_state": ["The learned potential PET-MAD, first guess at the structure, which DFT may not use (12 atoms): 16 s on 4 vCPUs (AMD EPYC).", "r²SCAN single point, 2 runs (12 atoms): 7 s (360 k-points) and 10 s (5×5×5 k-mesh, spin-polarised) on 4 vCPUs (Intel Xeon).", "r²SCAN relaxation (12 atoms, 5×5×5 k-mesh, 6 steps): 8 s on 4 vCPUs (Intel Xeon).", "r²SCAN single point with band energies, 2 runs (12 atoms, 5×5×5 k-mesh): 7 s (bands at 12 k-points) and 11 s (bands at 60 k-points) on 4 vCPUs (Intel Xeon).", "Together these used 3.9 vCPU-minutes."]}}